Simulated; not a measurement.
{"formula": "BaHg2", "space_group": "P6/mmm", "property": "optical response and colour of a metal", "method": {"name": "r²SCAN", "program": "dft", "known_error": "In our tests on 21 metals, its reflectance near 633 nm missed the measured one by 4 percentage points in the median, but by 19 to 28 in copper, TiN and AuAl₂, and in an earlier test by 38 in VN."}, "notes": ["The spectrum is that of independent particles, without local fields or spin–orbit coupling. The free electrons' damping isn't calculated, but taken as 0.1 eV. The transitions between bands are smeared by 0.1 eV, and their lifetimes, which would smooth peaks and dips, are left out.", "A reflectance is a flat surface's at normal incidence, and the colour is that of its mirror reflection in daylight. They and ε are means over polarisations. The film is free-standing and has that mean ε, and the sunlight is AM1.5G. The sphere is far smaller than the wavelength, and a value for a range is a mean over photon energy. The dip is the lowest clear local minimum from 390 to 750 nm, and its place is only rough.", "The lowest plasmon is taken as the first energy at which ε₁ rises through zero with an ε₂ under 2, or under 5 if that zero is sharp. The strongest peak of energy loss can lie far higher."], "values": {"unscreened_plasma_energy_of_free_electrons_eV": 4.15, "least_unscreened_plasma_energy_over_polarisations_eV": 4.01, "polarisation_of_plasmon_and_onset": "none, as they are those of the mean ε", "lowest_plasmon_eV": 6.44, "interband_onset_eV": null, "reflectance_percent": {"450 nm": 36, "550 nm": 48, "633 nm": 60, "650 nm": 62}, "permittivity_at_633_nm": {"ε1": -6.5, "ε2": 11}, "dip_in_reflectance": {"wavelength_nm": 440, "reflectance_percent": 36}, "interband_ε2": {"0.5 eV": 44, "0.75 eV": 38, "1 eV": 27, "1.25 eV": 22, "1.5 eV": 19, "2 eV": 10, "3 eV": 8.2, "5 eV": 2.4}, "plasmonic_quality_−ε1/ε2_at_633_nm": 0.61, "colour_CIELAB": {"L*": 76, "a*": 5, "b*": 14, "C*": 15}, "sunlight_absorbed_by_an_opaque_piece_percent": 40, "daylight_through_a_10_nm_film_percent": 43, "width_of_hyperbolic_range_eV": 0.0, "absorption_of_a_small_sphere_in_water_um2_per_um3": {"400 to 700 nm": 28, "700 to 1350 nm": 7.0}, "mean_interband_ε2_from_800_to_2500_nm": 29}, "structure": {"cell": {"a": 5.158, "c": 4.198}, "sites": [["Ba", "1a", 0, 0, 0], ["Hg", "2d", "1/3", "2/3", 0.5]], "relaxed_in": "r²SCAN", "starting_structure": "a calculated one from the Open Quantum Materials Database"}, "ground_state": {"method": "r²SCAN", "program": "dft", "energy_above_hull_meV_per_atom": 0, "magnetic_order": "none"}, "notes_on_the_results": {"notes": ["The free electrons' plasma energy is 4.15 eV (4.2 across c and 4.0 along c). With the transitions between bands, the lowest plasmon lies at 6.44 eV, where the mean ε₁ rises through zero and ε₂, with the free electrons' part, is 1.7. By axis, the lowest plasmons are: 6.75 eV across c and none under 8 eV (a zero at 2.32 eV is too damped) along c.", "Up to 8 eV, the mean ε₂ of the transitions between bands has a local peak of 9.0 at 3.5 eV. It is already over 1 at 0.3 eV, the lowest energy that is looked at, so no onset is given. A clear window, in which it stays under 1 just above the plasmon, is looked for only where the plasmon lies under 5 eV.", "At 633 nm, depending on the polarisation, it reflects 61% across c and 58% along c, a contrast of 3 points.", "Between 0.5 and 5 eV, a small sphere of it in water absorbs with its most prominent peak at 4.86 eV, where its cross-section for each volume is 174 μm² per μm³ and ε is −3.2 + 2.2i for the polarisation that absorbs most. The sphere's plasmon needs ε₁ near −3.5 and a small ε₂.", "From 2.32 eV to 6.74 eV, ε₁ is negative for one polarisation and positive for another. But to count as hyperbolic it has to be larger in size than ε₂ in both, and no such range is 0.05 eV wide. Within that stretch it comes nearest at 5.12 eV, where ε is −2.4 + 2.0i across c and 1.7 + 3.3i along c.", "The remaining notes are on the crystal's structure and ground state.", "The crystal's relaxation began in space group Imma with 6 atoms in the primitive cell, and ended within 0.03 Å of the higher symmetry of space group P6/mmm."]}, "run_times": {"this_property": ["r²SCAN single point with independent-particle optics (3 atoms, 891 k-points, 32 empty bands): 8.1 min on 4 vCPUs (AMD EPYC)."]}}